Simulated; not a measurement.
{"formula": "CsPuCl4", "space_group": "P2_1/c", "property": "orbital make-up of the electronic states", "method": {"name": "r²SCAN+U (U = 1 eV on Pu), with Löwdin's projections of the states", "program": "dft", "known_error": "We haven't tested it with a U on an f shell, and without a U another choice of orbitals often changes a share by 10 to 60% of itself, and typically moves a centre by 0.1 eV, or by 0.3 for an early metal's d and 0.7 for a metal's p."}, "notes": ["The DFT code projects the states on free atoms' orbitals, made orthogonal by Löwdin's method, and our own script averages over energy, so counts and shares are approximate.", "A shell's centre is the mean energy of the middle 80% of its filled states, over all its element's atoms, and its marks are the means around their 10% and 90% points. Its count includes its share of the bonds, so a formally empty shell has one too.", "Energies are from the valence-band top, and states are counted down to −12 eV, or −17 for Cs 5p, Pu 6d and Cl 3p. A shell may have gaps between its marks, so its centre is a mean and needn't be a level. Weight in a distant band can pull a mark far out, and the centre too.", "The U lowers the filled states of the shell that it acts on and raises the empty ones, so these figures depend on its size.", "In reality the 5f states of Pu are much changed by spin–orbit coupling and by correlation, which are left out, so their figures are only a rough guide.", "The shares of the highest filled and the lowest empty state are means over any states that are degenerate with them. Those within 0.3 eV can differ, since a flatter band nearby can outweigh that state.", "The rest of the states lies in shells that aren't named, such as most elements' outer s, or in no orbital, as between the atoms. Most metals' empty p shells aren't projected on, so their neighbours' counts and shares take in part of that weight.", "The empty d shell of Cs isn't projected on, so the other atoms' shares take in part of that weight.", "The d shell of Pu is wide enough to take in part of the neighbours' states, so its weight in the filled states can be too high.", "These states are calculated without spin–orbit coupling, which would split Cs 5p.", "The remaining notes are on the crystal's structure and ground state.", "With spin–orbit coupling a gap in r²SCAN+U is usually too narrow, so it needn't be nearer the real one than the gap without.", "r²SCAN+U can choose the wrong magnetic order, or give one to a crystal that really has none."], "caution": "The crystal's structure or ground state is in some doubt; see the notes after the results.", "values": {"filled_shells": {"Cs 5p": {"electrons_per_atom": 6.0, "centre_eV": -7.47, "lower_mark_eV": -7.6, "upper_mark_eV": -7.4}, "Pu 6d": {"electrons_per_atom": 1.7, "centre_eV": null, "lower_mark_eV": null, "upper_mark_eV": -2.3}, "Pu 5f": {"electrons_per_atom": 5.2, "centre_eV": -0.58, "lower_mark_eV": -2.2, "upper_mark_eV": 0.0}, "Cl 3p": {"electrons_per_atom": 5.5, "centre_eV": -2.6, "lower_mark_eV": -3.7, "upper_mark_eV": -1.8}}, "shares_within_0.3_eV_of_the_valence_band_top_percent": {"Pu 5f": 92, "Cl 3p": 7, "the rest": 1}, "shares_within_0.3_eV_of_the_conduction_band_bottom_percent": {"Pu 5f": 93, "Cl 3p": 4, "Pu 6d": 1, "the rest": 2}, "shares_of_the_highest_filled_state_percent": {"Pu 5f": 88, "Cl 3p": 11, "the rest": 1}, "shares_of_the_lowest_empty_state_percent": {"Pu 5f": 97, "Cl 3p": 1, "the rest": 2}, "other_spins_edge_below_the_valence_band_top_eV": 1.54, "other_spins_edge_above_the_conduction_band_bottom_eV": 1.67, "top_and_bottom_have_opposite_spins": false}, "structure": {"cell": {"a": 8.342, "b": 7.549, "c": 6.68, "beta": 86.51}, "sites": [["Cs", "2a", 0, 0, 0], ["Pu", "2d", 0.5, 0, 0.5], ["Cl", "4e", 0.1958, 0.0984, 0.4731], ["Cl", "4e", 0.4047, 0.6704, 0.3537]], "relaxed_in": "r²SCAN+U (U = 1 eV on Pu)", "starting_structure": "a calculated one from the Alexandria database"}, "ground_state": {"method": "r²SCAN+U", "program": "dft", "energy_above_hull_meV_per_atom": 34, "magnetic_order": "ferromagnetic", "kind_of_order_is_decided_in_this_method": false}, "notes_on_the_results": {"notes": ["Part of Pu 6d lies far down, among the s bands, which pull its lower mark down to −14.9 eV, and can pull its centre too, which comes out at −5.72 eV, so neither is given as a value.", "The highest energy at which Cs 5p holds most of the states is −7.37 eV, and the next band begins 2.85 eV above that.", "The remaining notes are on the crystal's structure and ground state.", "The ground state's moments on plutonium are the spins alone, without the orbital moments that spin–orbit coupling brings. The real moments on plutonium, and their order, may be quite different, or they may vanish.", "The magnetic order is undecided, since the lowest states are too close to rank with confidence.", "The electrons with a U may settle in several states, and this is the lowest that a search found in this cell."]}, "run_times": {"this_property": ["r²SCAN+U single point with density of states (12 atoms, 48 k-points, 504-point k-mesh for the density of states, spin-polarised): 46 s on 16 vCPUs (AMD EPYC)."]}}